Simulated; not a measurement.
{"formula": "Ag3Hf2F14", "space_group": "P-1", "property": "phonon spectrum", "method": {"name": "harmonic phonons by finite displacements in r²SCAN", "program": "The DFT code for the forces and phonopy 4.13 for the interpolation, with our own scripts for the force constants and sums", "known_error": "In our tests of r²SCAN on magnetic insulators, mostly with a U, the highest optical frequency at Γ, without any longitudinal shift, was typically 1% from the measured one and at worst 35% (17 crystals), and the entropy, which lacks the spins' part, up to 22% too low (4)."}, "notes": ["The force constants are from frozen waves at 8 distinct wavevectors, on a superlattice that is at least 11 Å across.", "The LO–TO splitting is from Born charges and ε∞ found by perturbation theory with PBEsol+U, on the crystal as relaxed in PBEsol+U, with a U of 5 eV on Ag, so the longitudinal modes and the highest frequency are less sure than the rest.", "The optical frequencies at Γ are without the shift of the longitudinal modes.", "The sums over the modes are given whether or not the crystal survives to each temperature, and leave out anharmonicity, thermal expansion and the spins' part.", "An instability between the calculated wavevectors could be missed, as could a weak one to a uniform strain.", "The Debye temperature is that of a Debye spectrum with the same mean frequency, and can lie far from the usual one, which rests on the sound waves.", "The dispersion's lines are in the reciprocal axes of the conventional cell, and run from Γ up to the wave that doubles the primitive cell. A point with * is interpolated, which is least sure for the lowest branches, and can make a real mode imaginary. At ζ = 0 the longitudinal modes have their shift for that direction.", "Wavevectors q are in the reciprocal axes of the conventional cell.", "The values leave out spin–orbit coupling.", "The remaining notes are on the crystal's structure and ground state.", "r²SCAN can choose the wrong magnetic order, or give one to a crystal that really has none."], "caution": "The crystal's structure or ground state is in some doubt; see the notes after the results.", "values": {"has_imaginary_modes": false, "highest_frequency_cm-1": 632, "optical_frequencies_at_gamma_cm-1": [49, 63, 65, 66, 75, 77, 79, 79, 96, 99, 101, 106, 115, 125, 136, 142, 143, 146, 157, 165, 167, 170, 175, 185, 201, 205, 207, 228, 230, 236, 238, 258, 259, 288, 294, 299, 320, 341, 360, 371, 375, 387, 418, 425, 446, 452, 471, 479, 512, 526, 528, 542, 618, 622], "highest_longitudinal_frequency_at_gamma_cm-1": 629, "frequencies_at_zone_boundary_cm-1": {"q = (1/2, 0, 1/2)": [25, 34, 35, 50, 66, 69, 76, 80, 91, 94, 99, 104, 112, 114, 115, 121, 128, 131, 138, 141, 147, 149, 157, 160, 177, 184, 195, 199, 203, 210, 213, 224, 231, 239, 252, 254, 272, 284, 295, 316, 336, 351, 352, 385, 394, 436, 445, 468, 478, 486, 493, 508, 523, 525, 561, 615, 624], "q = (1/2, 1/2, 0)": [29, 53, 56, 66, 66, 73, 81, 82, 85, 86, 92, 93, 103, 106, 113, 114, 123, 125, 133, 135, 152, 155, 162, 166, 167, 175, 180, 196, 197, 214, 218, 222, 245, 247, 270, 277, 287, 291, 306, 319, 357, 359, 365, 366, 401, 403, 429, 453, 463, 471, 475, 507, 526, 538, 566, 613, 620], "q = (0, 0, 1/2)": [31, 32, 44, 47, 56, 61, 63, 67, 79, 85, 86, 91, 98, 102, 108, 110, 124, 134, 145, 147, 152, 154, 167, 170, 177, 180, 184, 199, 207, 210, 220, 232, 236, 243, 254, 259, 294, 299, 303, 320, 360, 365, 372, 376, 402, 403, 435, 449, 468, 474, 506, 513, 528, 546, 546, 616, 630], "q = (1/2, 0, 0)": [31, 35, 36, 54, 58, 72, 75, 80, 91, 96, 98, 100, 108, 109, 117, 125, 129, 135, 138, 138, 142, 152, 156, 164, 173, 185, 195, 206, 207, 209, 214, 224, 232, 239, 249, 249, 257, 296, 304, 316, 323, 346, 370, 382, 391, 434, 452, 462, 479, 486, 492, 505, 522, 527, 567, 618, 621], "q = (1/2, 1/2, 1/2)": [31, 41, 56, 61, 63, 72, 73, 82, 86, 88, 94, 94, 106, 107, 108, 112, 117, 132, 132, 143, 145, 159, 168, 172, 175, 175, 181, 187, 192, 212, 215, 228, 238, 256, 272, 279, 287, 291, 302, 320, 340, 358, 372, 375, 384, 425, 430, 451, 455, 469, 479, 511, 524, 536, 568, 611, 621], "q = (0, 1/2, 0)": [40, 53, 55, 64, 67, 71, 77, 86, 91, 95, 101, 106, 108, 108, 112, 123, 124, 131, 140, 143, 145, 147, 160, 160, 181, 183, 185, 195, 207, 209, 215, 225, 234, 241, 244, 255, 256, 300, 307, 318, 322, 348, 372, 376, 389, 439, 451, 463, 478, 484, 488, 509, 525, 532, 561, 612, 618], "q = (0, 1/2, 1/2)": [41, 51, 54, 63, 65, 71, 81, 85, 93, 97, 99, 99, 109, 111, 116, 116, 120, 133, 143, 146, 151, 157, 161, 161, 167, 177, 190, 194, 198, 207, 223, 229, 229, 247, 248, 249, 271, 289, 302, 311, 337, 350, 352, 387, 402, 432, 444, 466, 477, 485, 496, 507, 525, 531, 556, 611, 620]}, "dispersion_cm-1": {"(ζ, 0, 0)": {"ζ = 0": [0, 0, 0, 49, 63, 65, 66, 75, 77, 79, 82, 96, 100, 101, 106, 115, 126, 136, 143, 143, 149, 164, 165, 167, 170, 176, 185, 203, 207, 207, 228, 233, 237, 238, 259, 259, 289, 294, 303, 320, 341, 371, 375, 387, 389, 419, 425, 452, 453, 479, 497, 512, 528, 542, 576, 618, 622], "ζ = 1/4*": [23, 27, 45, 50, 60, 64, 69, 72, 78, 90, 97, 98, 101, 107, 113, 118, 123, 129, 141, 146, 152, 156, 157, 164, 173, 179, 188, 199, 206, 217, 224, 229, 233, 244, 249, 259, 275, 293, 305, 321, 331, 346, 366, 379, 406, 428, 439, 453, 470, 485, 495, 511, 524, 528, 573, 618, 623], "ζ = 1/2": [31, 35, 36, 54, 58, 72, 75, 80, 91, 96, 98, 100, 108, 109, 117, 125, 129, 135, 138, 138, 142, 152, 156, 164, 173, 185, 195, 206, 207, 209, 214, 224, 232, 239, 249, 249, 257, 296, 304, 316, 323, 346, 370, 382, 391, 434, 452, 462, 479, 486, 492, 505, 522, 527, 567, 618, 621]}, "(0, ζ, 0)": {"ζ = 0": [0, 0, 0, 49, 63, 66, 67, 75, 77, 79, 80, 96, 100, 101, 106, 115, 128, 136, 142, 143, 147, 158, 165, 170, 175, 179, 185, 201, 206, 207, 228, 230, 236, 238, 259, 267, 288, 294, 301, 320, 341, 371, 375, 387, 396, 419, 425, 449, 452, 478, 506, 512, 527, 542, 565, 618, 622], "ζ = 1/4*": [31, 37, 53, 57, 62, 65, 70, 76, 83, 87, 90, 97, 103, 108, 113, 116, 122, 132, 139, 146, 148, 158, 160, 163, 177, 186, 189, 190, 199, 219, 221, 225, 238, 242, 252, 256, 277, 297, 304, 322, 332, 350, 363, 377, 403, 432, 439, 462, 464, 482, 500, 510, 523, 528, 568, 613, 622], "ζ = 1/2": [40, 53, 55, 64, 67, 71, 77, 86, 91, 95, 101, 106, 108, 108, 112, 123, 124, 131, 140, 143, 145, 147, 160, 160, 181, 183, 185, 195, 207, 209, 215, 225, 234, 241, 244, 255, 256, 300, 307, 318, 322, 348, 372, 376, 389, 439, 451, 463, 478, 484, 488, 509, 525, 532, 561, 612, 618]}, "(0, 0, ζ)": {"ζ = 0": [0, 0, 0, 50, 63, 66, 70, 77, 77, 79, 79, 96, 100, 101, 106, 115, 126, 136, 143, 143, 150, 163, 165, 168, 170, 184, 185, 202, 206, 207, 228, 231, 238, 239, 258, 259, 294, 297, 301, 320, 360, 368, 371, 375, 387, 425, 432, 452, 465, 471, 496, 512, 526, 542, 555, 618, 629], "ζ = 1/4*": [18, 21, 35, 48, 57, 63, 68, 73, 78, 81, 84, 92, 100, 101, 108, 114, 125, 136, 139, 146, 155, 158, 163, 169, 175, 181, 186, 200, 206, 209, 224, 232, 237, 242, 256, 259, 294, 298, 302, 320, 360, 366, 369, 382, 386, 418, 434, 450, 467, 472, 501, 512, 527, 543, 552, 617, 629], "ζ = 1/2": [31, 32, 44, 47, 56, 61, 63, 67, 79, 85, 86, 91, 98, 102, 108, 110, 124, 134, 145, 147, 152, 154, 167, 170, 177, 180, 184, 199, 207, 210, 220, 232, 236, 243, 254, 259, 294, 299, 303, 320, 360, 365, 372, 376, 402, 403, 435, 449, 468, 474, 506, 513, 528, 546, 546, 616, 630]}}, "density_of_states": {"bin_width_cm-1": 40, "percent_of_modes": [2, 11, 14, 12, 10, 9, 6, 5, 5, 5, 3, 5, 4, 4, 1, 4]}, "mean_frequency_cm-1": 249, "mean_frequency_by_element_cm-1": {"Ag": 152, "Hf": 167, "F": 281}, "debye_temperature_of_the_mean_frequency_K": 477, "widest_gap_cm-1": 9, "branch_groups": [{"branches": 55, "range_cm-1": [0, 601], "kinetic_energy_percent": {"F": 73, "Ag": 16, "Hf": 11}}, {"branches": 2, "range_cm-1": [610, 632], "kinetic_energy_percent": {"F": 97}}], "zero_point_energy_meV_per_atom": 46.3, "vibrational_free_energy_meV_per_atom": {"50 K": 46, "100 K": 42, "200 K": 26, "298 K": 1, "600 K": -116, "1000 K": -329}, "vibrational_entropy_J_per_K_mol_atoms": {"50 K": 3.5, "100 K": 9.8, "200 K": 20.5, "298 K": 28.6, "600 K": 44.6, "1000 K": 57.0}, "isochoric_heat_capacity_J_per_K_mol_atoms": {"50 K": 6.1, "100 K": 12.2, "200 K": 18.7, "298 K": 21.5, "600 K": 23.9, "1000 K": 24.6}, "isochoric_specific_heat_at_298_K_J_per_g_K": 0.431, "mean_on_site_force_constant_N_per_m": {"Ag": 211, "Hf": 450, "F": 120}, "rms_displacement_along_one_axis_at_298_K_Å": {"Ag": 0.113, "Hf": 0.1, "F": 0.165}, "rms_displacement_along_one_axis_at_0_K_Å": {"Ag": 0.04, "Hf": 0.032, "F": 0.073}, "rms_displacement_by_axis_at_298_K_Å": {"Ag": {"a": 0.121, "b": 0.106, "c": 0.112}, "Hf": {"a": 0.11, "b": 0.097, "c": 0.089}, "F": {"a": 0.18, "b": 0.165, "c": 0.156}}}, "structure": {"cell": {"a": 5.635, "b": 5.688, "c": 9.214, "alpha": 87.82, "beta": 88.52, "gamma": 71.94}, "sites": [["Ag", "1a", 0, 0, 0], ["Ag", "2i", 0.1835, 0.1924, 0.6077], ["Hf", "2i", 0.4052, 0.4063, 0.2138], ["F", "1b", 0, 0, 0.5], ["F", "1e", 0.5, 0.5, 0], ["F", "2i", 0.157, 0.2852, 0.1264], ["F", "2i", 0.1591, 0.5097, 0.3899], ["F", "2i", 0.1722, 0.7639, 0.1728], ["F", "2i", 0.31, 0.8965, 0.8573], ["F", "2i", 0.3582, 0.4214, 0.712], ["F", "2i", 0.4966, 0.8599, 0.6184]], "relaxed_in": "r²SCAN", "starting_structure": "a measured one from the Crystallography Open Database"}, "ground_state": {"method": "r²SCAN", "program": "dft", "energy_above_hull_meV_per_atom": 25, "magnetic_order": "antiferromagnetic"}, "notes_on_the_results": {"notes": ["The zone's boundary is listed only where a wave doubles the cell. The softest mode there has 73% of its kinetic energy on F and 17% on Hf. F moves furthest.", "The forces are those of its calculated antiferromagnetic order at 0 K.", "The remaining notes are on the crystal's structure and ground state.", "The crystal's relaxation began in space group C2/m with 19 atoms in the primitive cell, and didn't keep that symmetry.", "Without a U, the gap in r²SCAN of a compound with moments on an open d shell can be several times too narrow."]}, "run_times": {"this_property": ["r²SCAN single point, 280 runs (spin-polarised): from 38 s (38 atoms, 48 k-points) to 4.6 min (76 atoms, 24 k-points) on 16 vCPUs, summing to 6.7 h.", "PBEsol+U single point, 3 runs (38 atoms, spin-polarised): from 11 s (16 k-points) to 60 s (96 k-points) on 16 vCPUs (AMD EPYC), summing to 87 s.", "PBEsol+U search for the lowest filling of the orbitals (38 atoms, 8 k-points, spin-polarised, light settings): 4.2 min on 4 vCPUs (AMD EPYC).", "PBEsol+U relaxation (38 atoms, 16 k-points, spin-polarised, 9 steps): 55 s on 16 vCPUs (Intel Xeon).", "PBEsol+U single point with band energies, 3 runs (38 atoms, 96 k-points, spin-polarised): from 75 s (bands at 15 k-points) to 96 s (bands at 85 k-points) on 16 vCPUs (AMD EPYC), summing to 4.1 min.", "PBEsol+U DFPT permittivity and Born charges with their ground state (38 atoms, 45 k-points, 96-point k-mesh for the field's response in a reduced basis, spin-polarised): 19 min on 32 vCPUs (AMD EPYC).", "phonopy, phonon spectrum and thermal properties from given force constants (19 atoms): 9 s on 4 vCPUs (AMD EPYC).", "phonopy, phonon density of states from given force constants (19 atoms): 4 s on 4 vCPUs (AMD EPYC).", "phonopy, phonon dispersion from given force constants (19 atoms): 2 s on 4 vCPUs (AMD EPYC).", "Together these used 120 vCPU-hours."]}}